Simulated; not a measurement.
{"material": "amorphous Al₇₄B₂₆ oxynitride with 22% N", "family": "silicate glasses and oxynitrides", "design": {"base": "Al", "second": "B", "second_percent": 26, "third": null, "third_percent": 0, "fourth": null, "fourth_percent": 0, "nitrogen": 22}, "nominal_atomic_percent": {"Al": 31.47, "B": 11.06, "N": 12.64, "O": 44.83}, "method": "One cell of this glass, which learned potentials quenched from the melt and DFT then relaxed. One cell's values scatter about the glass's. Springs kept the hot anions from pairing. So fast a quench leaves more disorder than a real glass has, and the composition may really crystallise or unmix. VASP then calculated the cells in r²SCAN+rVV10 at one k-point, without spin. A cell counts as relaxed if no force is over 0.15 eV/Å. A learned potential proposes how the ions follow a strain or a field, and directions in which it slides are pinned. That can leave one cell's modulus a fifth too high. The moduli are Voigt's averages, an upper bound. Neighbours are counted within 1.32 times the cation's usual distance to its three nearest anions, and their means are over the cations. The mean bond length averages each kind of bond's median. The formation energy is from the elements' crystals and molecules, whose runs had their own cutoff and k-meshes, with no correction. The electrons' responses are plain r²SCAN's. The spectrum is of independent electrons on a finer mesh, with the empty bands raised by HSE06's shift. Tauc's line is fitted where α is 30,000 to 200,000 per cm, and no gap is given where it ends well below the cells' lowest transitions. The index is at 633 nm, from ε∞ in a finite field, with that spectrum's dispersion.", "check_against_measurements": {"summary": "Against measurements on dense films and bulk glasses of oxides and oxynitrides, this method's mean error, and its root-mean-square error in a change, were: density 1% low and 5% (45 cases); Young's modulus 18% low and 21% (29 cases); index 1% high and 3% (34 cases); dielectric constant κ 3% low and 37% (76 cases); Tauc gap 13% low and 23% (31 cases, and 1 with no value). Over amorphous materials of all sorts, they were 1% high and 2% for 50 bond lengths, and 1% high and 13% for 53 coordination numbers. No formation energy or thermal conductivity was compared.", "properties": {"density": {"bar": "met", "least_change_taken_as_resolved": "12%"}, "Young's modulus": {"bar": "missed, with an error in a change of 21% (23% among films), against a bar of 11% and 64% for predicting no change", "least_change_taken_as_resolved": "26%"}, "refractive index": {"bar": "missed, with an error in a change of 4.1% among films, against a bar of 3.5% and 19% for predicting no change", "least_change_taken_as_resolved": "7%"}, "dielectric constant κ": {"bar": "missed, with an error in a change of 37% (45% among films), against a bar of 15% and 90% for predicting no change", "least_change_taken_as_resolved": "57%"}, "Tauc gap": {"bar": "missed, with an error in a change of 23%, against a bar of 9% and 39% for predicting no change", "least_change_taken_as_resolved": "26%"}, "mean bond length": {"bar": "missed, with an error in a change of 2.7% among films, against a bar of 2% and 22% for predicting no change", "least_change_taken_as_resolved": "4%"}, "mean coordination number": {"bar": "missed, with an error in a change of 13% (15% among films), against a bar of 10% and 69% for predicting no change", "least_change_taken_as_resolved": "17%"}}}, "caution": "Some of these results are doubtful; see the notes after them.", "atoms_in_the_cell": {"Al": 31, "B": 11, "N": 12, "O": 45}, "density_g_per_cm3": 2.845, "youngs_modulus_gpa": 152.447, "mean_coordination": 4.048, "mean_bond_length_angstrom": 1.739, "formation_energy_ev_per_atom": -2.596, "bulk_modulus_gpa": 110.121, "shear_modulus_gpa": 60.053, "failures": [], "structure_from_the_learned_potential": {"cubic_cell_side_angstrom": 10.268, "positions_angstrom": {"Al": [[7.248, 4.879, 8.269], [5.285, 7.728, 4.629], [9.06, 7.675, 1.462], [0.024, 5.997, 4.46], [1.394, 3.748, 8.341], [1.865, 6.896, 8.572], [4.691, 9.939, 9.888], [6.207, 1.909, 8.376], [0.121, 2.398, 0.625], [7.855, 9.973, 7.159], [7.444, 7.513, 9.213], [3.23, 1.985, 4.397], [1.847, 4.615, 2.885], [7.815, 1.232, 2.562], [10.14, 9.347, 9.202], [9.808, 5.111, 9.827], [3.218, 7.581, 6.292], [7.415, 6.205, 3.366], [5.873, 1.828, 5.282], [8.978, 2.292, 8.255], [3.108, 7.124, 3.018], [7.854, 6.996, 6.289], [8.725, 8.561, 4.501], [4.727, 10.253, 6.756], [8.736, 1.402, 5.123], [6.122, 8.375, 1.687], [7.803, 0.093, 0.16], [2.398, 0.892, 8.888], [4.71, 6.811, 9.491], [0.823, 2.119, 3.178], [7.635, 3.027, 0.523]], "B": [[2.226, 9.67, 4.421], [6.593, 4.54, 5.442], [5.27, 2.812, 2.303], [9.56, 4.924, 1.902], [1.705, 0.273, 0.874], [3.795, 3.017, 8.814], [1.812, 8.258, 0.785], [1.345, 3.827, 5.484], [4.059, 4.762, 1.229], [1.263, 9.836, 6.861], [0.325, 7.72, 6.601]], "N": [[8.698, 1.565, 0.906], [0.285, 8.934, 7.405], [0.396, 3.849, 1.969], [7.129, 7.553, 4.678], [6.373, 0.779, 6.912], [7.417, 3.166, 8.918], [10.15, 3.261, 9.247], [9.614, 7.276, 5.651], [5.527, 8.328, 10.193], [2.612, 2.706, 9.253], [1.965, 3.279, 4.216], [8.666, 8.643, 10.165]], "O": [[4.96, 7.833, 2.895], [6.136, 0.765, 9.782], [4.138, 5.408, 0.068], [1.968, 0.734, 4.109], [9.06, 5.504, 3.204], [3.919, 0.029, 8.297], [7.341, 7.054, 1.805], [1.558, 0.783, 7.316], [1.287, 8.115, 9.721], [2.1, 9.267, 5.814], [2.726, 7.432, 1.24], [1.289, 9.337, 1.45], [0.207, 4.539, 5.354], [3.552, 7.15, 8.135], [7.027, 9.951, 1.864], [8.676, 0.463, 8.596], [1.922, 3.632, 6.688], [6.531, 4.931, 4.155], [4.735, 2.319, 3.461], [1.509, 6.962, 6.776], [1.188, 5.397, 9.019], [6.209, 6.186, 8.819], [4.204, 1.216, 5.608], [9.425, 8.422, 2.974], [3.838, 6.69, 4.891], [7.258, 5.318, 6.48], [4.919, 3.13, 8.27], [7.538, 8.237, 7.537], [8.483, 4.486, 0.979], [4.593, 3.486, 1.32], [2.68, 8.758, 3.631], [10.011, 6.168, 1.07], [8.615, 5.97, 8.787], [3.437, 5.243, 2.367], [9.015, 2.273, 6.537], [6.592, 2.572, 1.962], [7.176, 1.36, 4.243], [1.38, 1.488, 1.593], [4.709, 8.664, 6.06], [0.883, 0.478, 9.822], [3.112, 0.242, 0.312], [6.063, 3.419, 5.912], [8.705, 9.95, 5.582], [1.492, 6.224, 3.544], [9.497, 1.521, 3.566]]}}, "structure_relaxed_by_dft": {"cubic_cell_side_angstrom": 10.247, "positions_angstrom": {"Al": [[7.242, 4.873, 8.239], [5.274, 7.702, 4.614], [9.049, 7.662, 1.45], [0.018, 5.978, 4.459], [1.403, 3.745, 8.337], [1.866, 6.888, 8.562], [4.684, 9.925, 9.881], [6.194, 1.908, 8.352], [0.13, 2.379, 0.612], [7.847, 9.951, 7.145], [7.428, 7.5, 9.194], [3.215, 1.967, 4.395], [1.85, 4.604, 2.881], [7.808, 1.229, 2.556], [10.112, 9.346, 9.175], [9.792, 5.108, 9.801], [3.205, 7.561, 6.279], [7.389, 6.186, 3.34], [5.844, 1.82, 5.266], [8.971, 2.293, 8.232], [3.105, 7.098, 3.025], [7.835, 6.984, 6.27], [8.709, 8.555, 4.482], [4.718, 10.221, 6.747], [8.708, 1.407, 5.111], [6.111, 8.355, 1.677], [7.781, 0.093, 0.156], [2.397, 0.902, 8.875], [4.707, 6.796, 9.466], [0.811, 2.131, 3.172], [7.617, 3.022, 0.521]], "B": [[2.222, 9.644, 4.414], [6.545, 4.534, 5.412], [5.25, 2.788, 2.293], [9.548, 4.908, 1.9], [1.721, 0.275, 0.894], [3.793, 3.03, 8.845], [1.799, 8.228, 0.792], [1.361, 3.825, 5.486], [4.045, 4.738, 1.218], [1.259, 9.818, 6.856], [0.322, 7.71, 6.585]], "N": [[8.682, 1.558, 0.902], [0.277, 8.923, 7.388], [0.396, 3.833, 1.978], [7.119, 7.542, 4.652], [6.364, 0.781, 6.891], [7.409, 3.163, 8.894], [10.133, 3.262, 9.229], [9.59, 7.273, 5.634], [5.531, 8.313, 10.16], [2.606, 2.708, 9.269], [1.969, 3.276, 4.217], [8.65, 8.631, 10.14]], "O": [[4.953, 7.792, 2.878], [6.128, 0.767, 9.757], [4.137, 5.385, 0.054], [1.941, 0.727, 4.116], [9.037, 5.491, 3.208], [3.912, 0.033, 8.289], [7.332, 7.036, 1.785], [1.562, 0.791, 7.301], [1.274, 8.104, 9.702], [2.105, 9.233, 5.81], [2.71, 7.396, 1.245], [1.289, 9.314, 1.458], [0.217, 4.54, 5.374], [3.553, 7.142, 8.116], [6.998, 9.932, 1.86], [8.664, 0.468, 8.575], [1.95, 3.63, 6.691], [6.48, 4.928, 4.122], [4.713, 2.293, 3.451], [1.503, 6.944, 6.769], [1.201, 5.388, 9.016], [6.203, 6.168, 8.805], [4.186, 1.196, 5.602], [9.407, 8.419, 2.957], [3.825, 6.667, 4.875], [7.229, 5.31, 6.448], [4.906, 3.117, 8.269], [7.517, 8.223, 7.518], [8.471, 4.477, 0.966], [4.559, 3.451, 1.308], [2.69, 8.743, 3.615], [9.995, 6.163, 1.063], [8.612, 5.969, 8.747], [3.442, 5.226, 2.366], [9.007, 2.284, 6.518], [6.577, 2.572, 1.959], [7.149, 1.356, 4.23], [1.39, 1.492, 1.603], [4.706, 8.637, 6.045], [0.883, 0.487, 9.809], [3.122, 0.246, 0.333], [6.012, 3.414, 5.887], [8.687, 9.937, 5.567], [1.484, 6.209, 3.541], [9.468, 1.531, 3.557]]}}, "notes_on_the_results": {"known_limit": "Over the 6 cells of amorphous Al₇₄B₂₆ oxynitride with 22% N, 5 of the 66 B atoms have only two neighbours. The learned potential's fast quench often leaves such atoms, so boron's coordination here, and the properties that depend on it, needn't be a real glass's."}, "run_times": ["melt and quench on the learned potential PET-MAD-S 1.6 (with VASP's single points, to correct its pressure), 6 runs (99 to 101 atoms): 5,616 to 7,744 s each on 4 vCPUs (AMD EPYC).", "r²SCAN+rVV10 relaxation in VASP, 6 runs (99 to 101 atoms): 137 to 426 s each on 16 vCPUs (AMD EPYC, Intel Xeon).", "r²SCAN response to a field in VASP, 4 runs (99 to 101 atoms): 534 to 1,086 s each on 16 vCPUs (AMD EPYC).", "r²SCAN+rVV10 force constants in VASP, 4 runs (99 to 101 atoms): 361 to 760 s each on 16 vCPUs (AMD EPYC, Intel Xeon).", "r²SCAN+rVV10 elastic constants in VASP, 6 runs (99 to 101 atoms): 496 to 1,030 s each on 16 vCPUs (AMD EPYC, Intel Xeon).", "HSE06 levels in VASP, 4 runs (99 to 101 atoms): 121 to 176 s each on 16 vCPUs (AMD EPYC).", "r²SCAN optical spectrum in VASP, 4 runs (99 to 101 atoms): 288 to 1,043 s each on 16 vCPUs (AMD EPYC, Intel Xeon)."]}